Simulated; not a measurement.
{"material": "amorphous Ta₃₆Zr₂₈Y₂₀Sc₁₆ oxide", "nominal_atomic_percent": {"O": 66.67, "Sc": 5.33, "Ta": 12.0, "Y": 6.67, "Zr": 9.33}, "how_its_cells_were_made": "The learned potential PET-MAD-S 1.6 cooled 6 melts of about 100 atoms (starting temperature 4200 to 4500 K) at 92 to 99 K/ps, with its pressure corrected to DFT's, to 45% of their starting temperature, and then to 300 K in a few ps. VASP, in r²SCAN+rVV10 without spin, then relaxed each glass's atoms and volume at 0 K. Springs kept the hot anions from pairing. So fast a quench leaves more disorder than a real glass has, and the composition may really crystallise or unmix.", "cell": "Number 3 of 6. One cell's values scatter about the glass's.", "atoms_in_the_cell": {"O": 68, "Sc": 5, "Ta": 12, "Y": 7, "Zr": 10}, "structure": {"method": "A learned potential's quench, last relaxed in r²SCAN+rVV10 by our DFT code.", "cubic_cell_side_angstrom": 11.042, "positions_angstrom": {"O": [[3.37, 7.01, 4.59], [6.85, 3.03, 5.33], [10.84, 10.51, 5.67], [4.19, 10.07, 0.41], [3.66, 3.49, 9.15], [1.39, 2.32, 10.47], [9.39, 6.84, 7.29], [1.79, 10.88, 11.03], [8.42, 6.61, 10.2], [4.3, 8.19, 9.27], [10.95, 6.91, 9.94], [9.93, 1.77, 1.03], [10.68, 10.58, 8.39], [7.51, 5.13, 6.71], [5.86, 7.26, 7.64], [7.81, 8.56, 8.56], [7.76, 10.65, 1.47], [8.72, 1.32, 9.6], [2.78, 6.72, 7.56], [4.82, 2.31, 6.93], [3.69, 2.79, 1.04], [4.46, 10.93, 8.85], [8.7, 4.83, 0.81], [9.1, 7.34, 4.59], [6.06, 6.13, 4.5], [0.13, 5.8, 5.49], [0.94, 8.38, 4.6], [7.83, 7.02, 2.35], [2.45, 10.81, 5.55], [6.36, 8.06, 0.33], [5.79, 9.09, 2.78], [10.55, 10.41, 2.63], [1.47, 4.07, 7.19], [10.35, 1.74, 3.58], [2.6, 5.55, 1.89], [1.11, 4.83, 9.6], [8.01, 0.46, 4.05], [3.67, 5.83, 10.25], [2.45, 1.46, 7.76], [4.71, 9.46, 6.67], [8.04, 2.39, 2.61], [9.52, 4.42, 8.9], [6.6, 10.47, 10.21], [8.7, 1.25, 6.43], [7.88, 9.34, 5.78], [2.0, 8.31, 10.94], [6.66, 0.14, 7.69], [2.17, 10.04, 7.91], [0.48, 8.2, 7.26], [2.26, 1.64, 2.99], [7.18, 2.73, 8.17], [0.56, 7.54, 1.83], [10.45, 9.71, 0.02], [6.02, 2.33, 10.57], [5.87, 5.17, 0.93], [0.88, 1.71, 5.62], [0.59, 4.07, 3.22], [2.53, 4.57, 4.61], [0.13, 4.76, 0.83], [5.59, 0.53, 5.17], [5.9, 5.05, 8.91], [9.81, 3.61, 6.14], [2.05, 10.19, 2.45], [9.03, 4.4, 3.79], [4.65, 3.87, 3.55], [5.14, 0.59, 2.03], [4.63, 5.04, 6.63], [0.09, 1.95, 8.23]], "Sc": [[2.66, 3.7, 2.69], [1.81, 6.2, 0.21], [8.83, 2.47, 4.73], [9.27, 2.65, 7.86], [0.82, 3.7, 5.35]], "Ta": [[0.87, 0.38, 7.13], [4.36, 5.41, 4.76], [10.04, 5.31, 10.45], [0.85, 9.26, 1.2], [7.26, 6.39, 0.79], [6.91, 1.14, 9.45], [4.33, 6.34, 8.54], [9.07, 0.63, 2.33], [7.33, 0.06, 5.83], [1.87, 3.1, 8.85], [6.07, 3.66, 6.96], [5.97, 9.84, 1.13]], "Y": [[5.94, 2.09, 3.43], [7.0, 7.97, 4.13], [2.61, 8.56, 6.12], [0.62, 6.02, 7.74], [9.92, 8.7, 9.12], [10.86, 0.85, 10.27], [1.34, 6.39, 3.6]], "Zr": [[7.63, 6.46, 8.26], [0.97, 0.32, 4.0], [9.96, 3.64, 2.15], [10.34, 8.51, 5.69], [3.21, 0.73, 1.41], [5.89, 9.27, 8.38], [4.06, 0.4, 6.85], [3.0, 9.75, 9.76], [4.77, 3.92, 10.79], [9.11, 5.51, 5.44]]}}, "density": {"method": "The volume that VASP's r²SCAN+rVV10 gave after the learned potential's quench.", "known_error": "It was 4% from the measured density (root mean square) in 45 oxide glasses and dense films.", "g_per_cm3": 6.19}, "thermal_conductivity": {"method": "Calculated by the harmonic theory of Allen and Feldman, in r²SCAN+rVV10 without spin, by our plane-wave PAW DFT code. That relaxed the cell's atoms again at its volume, to 0.003 eV/Å, and found its force constants by perturbation theory, at 500 eV and Γ. They were interpolated to 4×4×4 wavevectors, with the long-ranged forces of the Born charges. A mode's diffusivity sums its couplings to the others by the heat flux, and we gave that sum's delta function a Gaussian's standard deviation of 1.1 meV, which is four spacings of the lower half of the modes. The modes have Bose–Einstein statistics, and the structure is frozen at every temperature. Anharmonicity, the long free paths of sound waves, any electrons' heat and a film's interfaces are left out.", "known_error": "It usually reads low, and it failed its check on films. For about 55 bulk oxide glasses at room temperature, it gave a median 0.8 of the measured value, and 0.65 to 1.1 for eight in ten. About a quarter of those were measured as diffusivities, which we multiplied by our own heat capacities. For 19 oxide and nitride films the median was 0.8 too, but that range was 0.5 to 1.6, and it predicted the changes between one laboratory's films no better than assuming none. In–Zn and In–Ga–Zn oxides read 0.45 to 0.75, and no oxide of Hf or Zr could be checked. Other temperatures are nearly unchecked, and the cold values can be much lower still, as Si₃N₄'s was at 100 K.", "at_300_k_w_per_m_k": 0.84, "along_x_y_and_z_at_300_k_w_per_m_k": [0.824, 0.9, 0.797], "by_temperature_w_per_m_k": {"100 K": 0.423, "150 K": 0.583, "200 K": 0.699, "250 K": 0.781, "300 K": 0.84, "400 K": 0.914, "500 K": 0.955, "600 K": 0.98}}, "dielectric_response": {"method": "Perturbation theory in r²SCAN+rVV10 by our DFT code, on a shifted 2×2×2 mesh, with the ions' part from the harmonic modes at Γ. One soft mode can dominate that part in a cell.", "known_error": "These weren't themselves checked against measurements. In 356 oxide cells both constants were a median 2% above those of a method in VASP, whose static constant erred by about 25% against measured oxides. That one was 1.6 to 1.8 times too high for five of nine films with much La or Zr, and only 0.4 to 0.6 of the four highest measured constants, those of Nb₂O₅, SrTa₂O₆, LaLuO₃ and a bismuth borate.", "electronic_dielectric_constant": 4.29, "static_dielectric_constant": 18.1, "mean_born_charges_e": {"O": -2.45, "Sc": 3.87, "Ta": 5.68, "Y": 3.98, "Zr": 5.11}}, "run_times": ["r²SCAN+rVV10 relaxation, perturbation theory with a field and Allen–Feldman sums in our DFT code (102 atoms): 622 s on 16 vCPUs (AMD EPYC)."]}